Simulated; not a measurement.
{"formula": "Zr2Ir2Ga", "space_group": "Immm", "property": "relaxed structure and formation energy", "method": {"name": "r²SCAN", "program": "dft", "known_error": "On alloys and other crystals with few anions or none in our tests, it missed measured formation enthalpies by 0.05 eV per atom and volumes by 1.5% on average. Its competing phases and elements may have used any of our builds. Put on one zero, their energies agreed within 0.13 meV per atom in nine of ten, but about one magnetic run in fifty ended in another state."}, "notes": ["A learned potential took the relaxation's first steps, and DFT finished it. No distortion of lower symmetry was looked for, except any that an order of spins or orbitals brings, so the crystal may be unstable against one.", "The values with spin–orbit coupling rest on a further run, with no atom moved. All the others leave it out.", "The hull is built from a list of measured and predicted phases of these elements, in the same method. Most of those were relaxed by a learned potential and then loosely by DFT, which in a few left the potential's cell as it was.", "In our tests the cohesive energies of 22 transition metals missed by 0.4 eV per atom on average, and a compound carries its elements' errors in proportion.", "The states at the Fermi level are averaged over about 0.1 eV.", "The formation energy is relative to ω-Zr (lower in r²SCAN than its usual form), fcc Ir and α-Ga.", "Our list of phases has no other structure of this formula, so none was compared."], "structure": {"cell": {"a": 4.153, "b": 5.578, "c": 7.785}, "sites": [["Zr", "4i", 0, 0, 0.3012], ["Ir", "4g", 0, 0.2622, 0], ["Ga", "2b", 0, 0.5, 0.5]], "relaxed_in": "r²SCAN", "before_relaxation": {"source": "a calculated one from the Alexandria database", "space_group": "Immm", "cell": {"a": 4.174, "b": 5.6, "c": 7.877}, "sites": [["Zr", "4i", 0, 0, 0.3001], ["Ir", "4g", 0, 0.2633, 0], ["Ga", "2b", 0, 0.5, 0.5]]}}, "values": {"formation_energy_eV_per_atom": -0.877, "energy_above_hull_meV_per_atom": 72, "cohesive_energy_eV_per_atom": 6.57, "band_gap_eV": 0.0, "states_at_fermi_level_per_eV_per_atom": 0.72, "unenhanced_sommerfeld_coefficient_mJ_per_K2_per_mol_of_atoms": 1.69, "density_g_per_cm3": 11.72, "volume_Å3_per_atom": 18.03, "magnetic_order": "none", "formation_energy_with_spin_orbit_eV_per_atom": -0.873, "band_gap_with_spin_orbit_eV": 0.0, "states_at_fermi_level_with_spin_orbit_per_eV_per_atom": 0.72, "dimensions_of_bonding": 3, "is_polar": false, "nearest_neighbours_Å": {"Ir–Ga": 2.54, "Zr–Ir": 2.76}, "neighbours": {"Zr": "6 Ir (2 at 2.76 and 4 at 2.91 Å), 5 Zr (1 at 3.09 and 4 at 3.57 Å) and 4 Ga (2 at 3.13 and 2 at 3.19 Å)", "Ir": "2 Ga at 2.54 Å, 2 Ir at 2.65 and 2.92 Å and 6 Zr (2 at 2.76 and 4 at 2.91 Å)", "Ga": "4 Ir at 2.54 Å and 8 Zr (4 at 3.13 and 4 at 3.19 Å) [distorted icosahedron]"}, "lowest_mixture_of_other_formulas": [{"formula": "ZrIrGa", "space_group": "P-62m", "share_of_atoms": 0.6, "formation_energy_eV_per_atom": -0.932, "structure_is_by_analogy": true}, {"formula": "ZrIr", "space_group": "Cmcm", "share_of_atoms": 0.4, "formation_energy_eV_per_atom": -0.972, "structure_is_from": "the Materials Project"}], "energy_above_that_mixture_meV_per_atom": 72}, "notes_on_the_results": {"notes": ["No lower state came from starting with parallel or opposed spins."]}, "run_times": {"relaxation_and_ground_state": ["The learned potential PET-MAD, first guess at the structure, which DFT may not use (5 atoms): 19 s on 4 vCPUs (Intel Xeon).", "r²SCAN single point, 9 runs: from 5 s (5 atoms, 96 k-points, spin-polarised) to 37 s (10 atoms, 216 k-points, spin-polarised, light settings) on 4 vCPUs, summing to 2.8 min.", "r²SCAN single point, 2 runs (10 atoms, 216 k-points, spin-polarised, light settings): 7 to 17 s each on 16 vCPUs.", "r²SCAN relaxation (5 atoms, 576 k-points, 7 steps): 32 s on 4 vCPUs (Intel Xeon).", "r²SCAN single point with band energies (5 atoms, 576 k-points, bands at 356 k-points): 19 s on 4 vCPUs (Intel Xeon).", "r²SCAN single point with density of states (5 atoms, 7×7×7 k-mesh, 14×14×14 k-mesh for the density of states): 24 s on 4 vCPUs (Intel Xeon).", "r²SCAN+SOC single point with density of states (5 atoms, 7×7×7 k-mesh, 14×14×14 k-mesh for the density of states): 17 s on 16 vCPUs (AMD EPYC).", "Together these used 28 vCPU-minutes."]}}